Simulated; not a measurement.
{"material": "amorphous SiO₂/largely crystalline HfO₂ with an oxide layer of 75% Ag and 25% Mg", "family": "dipole layers between amorphous silica and largely crystalline hafnia", "design": {"dopant": "Mg", "codopant": "Ag", "share": 75}, "added_cations_1e14_per_cm2": {"Ag": 5.44, "Mg": 1.81}, "method": "Learned potentials made this structure. NEP89 quenched the two films, and PET-MAD relaxed them, and then, with every mass set to 25 u, melted the middle of the stack at 5000 K, held it at 3200 K for 4.5 ps, cooled it to 1400 K in 9 ps and then to 100 K, and relaxed it. r²SCAN at 500 eV (PAW, Γ point, dipole correction) then relaxed it for up to 12 steps, towards 0.12 eV/Å. Atoms tagged 0 stayed where the potentials put them, and those tagged 2 moved as one body. The undoped stacks' and crystalline oxides' values were calculated beforehand in the DFT code, with the same PAW files. A threshold shift is the vacuum step of a blank, which is the same stack with a layer of HfO₂, less this stack's.", "check_against_measurements": "This method missed its check: for six elements, differences between mean shifts were 0.32 V off, where 0.25 was allowed and predicting no change gives 0.44. That supports a large change's direction, and not its size. The other quantities are unchecked. No measured shift was compared for Ag.", "limits": "There is no silicon channel, gate metal or fixed charge, and the layer was put at the interface by hand. The potentials have no explicit long-range electrostatics. PET-MAD's energies favour large dipoles more than r²SCAN's do, so it probably exaggerates differences between layers. The slab's free faces can set its gap. The melt's height is fixed by an assumed volume for each oxide, which the added thickness mostly repeats.", "note": "This is one small glass. Its step scatters from glass to glass by 0.6 to 1.2 V, depending on the layer, so only the mean of many is a prediction. A state's shares are as the DFT code divides it among the atoms, and another division would give other shares.", "zero_of_the_shifts": "The blank only adds HfO₂ to HfO₂, which should shift nothing, yet its vacuum step lies 0.26 ± 0.05 V from that of the stack with no layer, for an unknown cause. So the zero of these shifts is unsure by about that much, and those from the blank were mostly more negative than the measured ones.", "threshold_shift_of_all_cells_V": {"mean": -0.831, "standard_error": 0.078, "cells": 123, "mean_from_the_stack_with_no_layer": -0.569}, "r2SCAN": {"vacuum_step_hafnia_less_silica_eV": -1.846, "slab_gap_eV": 2.42, "highest_filled_state_shares": {"O": 0.33, "Si": 0.02, "Hf": 0.01, "Ag": 0.64, "Mg": 0.0}, "lowest_empty_state_shares": {"O": 0.42, "Si": 0.03, "Hf": 0.05, "Ag": 0.45, "Mg": 0.04}, "threshold_shift_V": 0.22, "largest_force_left_eV_per_angstrom": 0.054, "dopants": {"Ag": {"effective_coordination_number": 2.82, "oxygen_bond_angstrom": 2.27, "share_of_its_oxygens_on_Si": 0.71, "share_of_its_oxygens_on_Hf": 0.43}, "Mg": {"effective_coordination_number": 3.84, "oxygen_bond_angstrom": 1.96, "share_of_its_oxygens_on_Si": 0.88, "share_of_its_oxygens_on_Hf": 0.38}}, "Si_O_Si_bridges": 41, "oxygens_on_one_Si": 14, "O_O_bonds": 0}, "structure_from_the_learned_potentials": {"cell_angstrom": [10.5, 10.5, 29.0], "elements": "O Si O O O O O O O O O O O Si Si Si O O Si Si O O O O Si Si O Si Si O Si O Si O O O O Si O Si Si O O O Si O O O O O Si O O O O O O O Si O Si O Si O O Si Si Si Si O O O O Hf O O O Hf O O O Hf O O Hf O O Hf Hf O O Hf O O O O Hf O O O O Hf Hf O Hf O Hf Hf O Hf O O O Hf O O Hf O O Hf O O O Hf Hf O Hf O O O O Hf Hf O O Hf O O O O O Hf O O O Ag O O Mg Ag Ag O Ag O Ag Ag Mg", "tags": "1001100011101111001100100000111001101100011111010110100111100001110011001211212221112211222111111221212222212112122211212211211122122112211122211111111111111", "positions_angstrom": [[8.074, 0.102, 11.839], [8.002, 7.991, 6.365], [7.133, 3.147, 7.736], [7.898, 6.562, 9.804], [9.164, 7.644, 17.959], [8.863, 3.274, 5.828], [6.727, 7.056, 5.978], [1.797, 2.548, 8.814], [10.218, 9.512, 16.056], [4.003, 6.196, 12.402], [1.665, 6.202, 11.28], [3.029, 1.208, 6.9], [10.499, 10.066, 12.245], [6.793, 0.719, 11.115], [6.08, 5.742, 16.174], [2.443, 6.607, 12.668], [7.755, 9.486, 5.703], [6.931, 1.698, 5.479], [4.518, 4.859, 11.611], [3.162, 9.553, 12.437], [6.109, 5.636, 8.111], [7.339, 0.576, 7.839], [0.625, 4.291, 9.962], [2.779, 5.827, 8.716], [5.842, 5.8, 6.524], [6.678, 1.872, 8.606], [9.803, 2.257, 8.283], [6.895, 0.259, 6.28], [4.892, 9.144, 9.802], [2.0, 6.027, 14.115], [8.694, 10.164, 16.068], [10.271, 7.116, 8.496], [10.006, 3.238, 6.965], [0.234, 1.719, 10.771], [4.886, 3.721, 12.669], [5.298, 10.439, 6.282], [5.788, 5.275, 10.699], [5.77, 2.511, 13.286], [10.113, 4.796, 7.411], [2.876, 5.554, 7.116], [8.895, 7.682, 9.154], [7.172, 1.961, 10.125], [7.208, 3.036, 13.778], [6.147, 10.078, 10.188], [9.109, 9.34, 11.816], [2.357, 0.388, 11.961], [8.03, 8.326, 7.949], [3.284, 4.285, 10.714], [1.516, 6.285, 6.532], [3.888, 9.773, 13.85], [0.834, 0.96, 12.098], [4.183, 9.732, 8.448], [5.762, 1.287, 12.195], [0.881, 2.665, 6.316], [4.234, 6.1, 6.393], [9.252, 8.749, 10.307], [2.18, 8.237, 12.734], [3.98, 9.096, 11.126], [2.044, 5.147, 10.086], [3.01, 3.944, 6.923], [10.464, 6.344, 7.072], [6.355, 4.455, 5.708], [4.367, 0.51, 7.486], [8.512, 10.284, 17.686], [0.766, 1.911, 13.382], [6.311, 6.295, 9.561], [2.219, 2.569, 7.235], [7.271, 3.165, 6.123], [0.376, 2.71, 9.521], [5.432, 7.652, 9.561], [9.401, 7.14, 6.066], [5.075, 1.674, 8.388], [0.186, 10.076, 19.302], [9.141, 10.145, 23.093], [8.224, 0.979, 15.342], [9.076, 2.329, 17.971], [5.641, 8.681, 21.7], [9.159, 6.124, 19.332], [2.141, 0.904, 21.513], [2.142, 3.43, 21.702], [7.392, 0.938, 23.469], [7.263, 8.655, 18.17], [3.416, 3.574, 15.974], [7.564, 8.956, 15.855], [7.39, 7.563, 21.99], [3.89, 6.189, 23.461], [3.877, 1.61, 19.595], [3.908, 3.054, 17.798], [2.142, 10.146, 23.095], [3.892, 8.997, 23.521], [9.139, 0.899, 21.51], [5.782, 0.68, 19.315], [7.321, 7.4, 19.844], [5.854, 1.948, 17.674], [2.214, 9.862, 17.855], [5.235, 4.213, 18.87], [7.35, 3.554, 18.354], [3.892, 0.939, 23.465], [2.142, 8.679, 21.702], [8.981, 4.788, 17.816], [5.642, 6.155, 21.508], [0.5, 8.637, 17.855], [3.891, 2.314, 21.994], [9.141, 3.424, 21.705], [5.641, 4.898, 23.09], [7.388, 3.749, 23.52], [3.89, 7.565, 21.992], [0.258, 3.535, 18.012], [7.39, 8.997, 23.517], [5.696, 6.046, 19.446], [6.526, 4.176, 16.537], [0.393, 3.746, 23.52], [7.335, 2.099, 19.868], [5.642, 10.148, 23.093], [9.143, 8.676, 21.702], [0.389, 6.187, 23.47], [9.067, 0.822, 19.402], [3.909, 7.012, 19.808], [9.145, 6.148, 21.509], [1.919, 0.785, 19.274], [2.136, 6.153, 21.511], [3.892, 3.748, 23.52], [0.475, 7.454, 19.789], [2.526, 5.377, 15.994], [0.391, 7.559, 21.995], [2.76, 4.733, 18.166], [2.074, 6.205, 19.324], [7.449, 10.036, 19.782], [0.392, 8.996, 23.521], [7.391, 6.19, 23.461], [4.505, 5.986, 15.912], [2.141, 4.897, 23.093], [7.39, 2.311, 21.995], [1.715, 7.027, 17.428], [7.136, 6.138, 15.029], [0.392, 2.311, 21.994], [5.641, 3.431, 21.699], [0.348, 2.076, 19.858], [5.504, 9.605, 18.164], [7.475, 4.926, 19.789], [5.644, 0.905, 21.513], [9.141, 4.896, 23.094], [0.389, 0.936, 23.465], [0.411, 4.917, 19.467], [6.353, 6.683, 17.569], [0.747, 8.818, 14.326], [8.75, 8.262, 12.918], [1.958, 2.206, 17.868], [7.707, 7.749, 14.344], [9.166, 4.953, 15.366], [3.064, 9.842, 15.865], [5.114, 1.878, 14.632], [2.736, 2.036, 14.443], [0.715, 4.403, 16.274], [9.26, 2.558, 13.627], [5.844, 10.099, 14.794], [6.744, 2.319, 15.658]]}, "structure_after_r2SCAN": {"cell_angstrom": [10.5, 10.5, 29.0], "elements": "O Si O O O O O O O O O O O Si Si Si O O Si Si O O O O Si Si O Si Si O Si O Si O O O O Si O Si Si O O O Si O O O O O Si O O O O O O O Si O Si O Si O O Si Si Si Si O O O O Hf O O O Hf O O O Hf O O Hf O O Hf Hf O O Hf O O O O Hf O O O O Hf Hf O Hf O Hf Hf O Hf O O O Hf O O Hf O O Hf O O O Hf Hf O Hf O O O O Hf Hf O O Hf O O O O O Hf O O O Ag O O Mg Ag Ag O Ag O Ag Ag Mg", "tags": "1001100011101111001100100000111001101100011111010110100111100001110011001211212221112211222111111221212222212112122211212211211122122112211122211111111111111", "positions_angstrom": [[8.018, 0.094, 11.862], [8.002, 7.991, 6.365], [7.133, 3.147, 7.736], [7.893, 6.569, 9.816], [8.941, 7.808, 17.8], [8.863, 3.274, 5.828], [6.727, 7.056, 5.978], [1.797, 2.548, 8.814], [10.066, 9.64, 15.935], [3.905, 6.269, 12.348], [1.586, 6.288, 11.173], [3.029, 1.208, 6.9], [10.465, 10.113, 12.214], [6.771, 0.748, 11.112], [5.836, 5.885, 16.001], [2.343, 6.697, 12.559], [7.755, 9.486, 5.703], [6.931, 1.698, 5.479], [4.442, 4.922, 11.59], [3.093, 9.626, 12.361], [6.109, 5.636, 8.111], [7.339, 0.576, 7.839], [0.591, 4.311, 9.927], [2.779, 5.827, 8.716], [5.842, 5.8, 6.524], [6.678, 1.872, 8.606], [9.803, 2.257, 8.283], [6.895, 0.259, 6.28], [4.897, 9.16, 9.797], [1.81, 6.13, 13.977], [8.545, 10.277, 15.903], [10.271, 7.116, 8.496], [10.006, 3.238, 6.965], [0.172, 1.76, 10.751], [4.783, 3.784, 12.652], [5.298, 10.439, 6.282], [5.736, 5.312, 10.698], [5.695, 2.587, 13.227], [10.113, 4.796, 7.411], [2.876, 5.554, 7.116], [8.895, 7.682, 9.154], [7.186, 1.972, 10.119], [7.121, 3.152, 13.708], [6.142, 10.105, 10.178], [9.094, 9.368, 11.783], [2.304, 0.45, 11.842], [8.03, 8.326, 7.949], [3.207, 4.319, 10.721], [1.516, 6.285, 6.532], [3.763, 9.872, 13.793], [0.788, 1.007, 12.061], [4.183, 9.732, 8.448], [5.717, 1.35, 12.151], [0.881, 2.665, 6.316], [4.234, 6.1, 6.393], [9.241, 8.787, 10.275], [2.107, 8.321, 12.633], [3.978, 9.133, 11.112], [1.995, 5.175, 10.052], [3.01, 3.944, 6.923], [10.464, 6.344, 7.072], [6.355, 4.455, 5.708], [4.367, 0.51, 7.486], [8.279, 10.442, 17.501], [0.708, 1.947, 13.345], [6.304, 6.307, 9.557], [2.219, 2.569, 7.235], [7.271, 3.165, 6.123], [0.365, 2.73, 9.501], [5.446, 7.674, 9.557], [9.401, 7.14, 6.066], [5.075, 1.674, 8.388], [-0.061, 10.255, 19.109], [8.888, 10.301, 22.904], [8.105, 1.087, 15.162], [8.817, 2.489, 17.769], [5.388, 8.838, 21.511], [8.909, 6.277, 19.143], [1.888, 1.061, 21.324], [1.889, 3.586, 21.513], [7.139, 1.095, 23.28], [7.038, 8.815, 17.981], [3.214, 3.728, 15.814], [7.425, 9.064, 15.681], [7.137, 7.719, 21.801], [3.637, 6.346, 23.272], [3.635, 1.772, 19.425], [3.677, 3.192, 17.618], [1.889, 10.303, 22.906], [3.64, 9.154, 23.332], [8.886, 1.055, 21.322], [5.537, 0.827, 19.131], [7.062, 7.573, 19.659], [5.635, 2.099, 17.517], [2.031, 9.962, 17.77], [4.995, 4.4, 18.668], [7.094, 3.735, 18.198], [3.639, 1.095, 23.276], [1.889, 8.836, 21.514], [8.728, 4.947, 17.643], [5.389, 6.312, 21.319], [0.301, 8.778, 17.719], [3.638, 2.47, 21.805], [8.888, 3.581, 21.516], [5.388, 5.055, 22.901], [7.135, 3.905, 23.331], [3.637, 7.722, 21.803], [0.015, 3.678, 17.831], [7.137, 9.153, 23.328], [5.445, 6.225, 19.254], [6.292, 4.328, 16.377], [0.14, 3.902, 23.331], [7.091, 2.258, 19.69], [5.389, 10.304, 22.904], [8.89, 8.832, 21.513], [0.136, 6.343, 23.281], [8.819, 0.987, 19.204], [3.657, 7.17, 19.632], [8.892, 6.305, 21.32], [1.676, 0.948, 19.099], [1.883, 6.31, 21.322], [3.639, 3.905, 23.331], [0.249, 7.616, 19.614], [2.29, 5.518, 15.855], [0.138, 7.716, 21.806], [2.503, 4.828, 18.043], [1.834, 6.337, 19.146], [7.21, 10.196, 19.592], [0.139, 9.152, 23.332], [7.138, 6.346, 23.272], [4.256, 6.146, 15.797], [1.888, 5.054, 22.904], [7.137, 2.468, 21.806], [1.502, 7.152, 17.26], [6.854, 6.259, 14.82], [0.139, 2.467, 21.805], [5.388, 3.588, 21.51], [0.094, 2.247, 19.673], [5.273, 9.761, 17.963], [7.218, 5.102, 19.627], [5.391, 1.062, 21.324], [8.888, 5.053, 22.905], [0.136, 1.093, 23.276], [0.152, 5.082, 19.279], [6.144, 6.835, 17.383], [0.645, 8.841, 14.252], [8.78, 8.261, 12.875], [1.71, 2.328, 17.671], [7.544, 7.839, 14.175], [8.886, 5.018, 15.134], [2.954, 9.912, 15.814], [5.031, 1.941, 14.562], [2.687, 2.022, 14.37], [0.474, 4.551, 16.113], [9.186, 2.65, 13.529], [5.702, 10.146, 14.688], [6.64, 2.413, 15.576]]}, "run_times": ["melt and quench of 2 cells with the learned potential PET-MAD, 64 runs (157 atoms): 2,581 to 6,597 s each on 4 vCPUs (AMD EPYC, Intel Xeon).", "r²SCAN relaxation, 125 runs (157 atoms): 120 to 1,118 s each on 16 vCPUs (AMD EPYC, Intel Xeon).", "HSE06 single point, 4 runs (157 atoms): 373 to 488 s each on 16 vCPUs (AMD EPYC)."]}